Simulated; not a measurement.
{"material": "amorphous SiO₂/largely crystalline HfO₂ with an oxide layer of 50% C and 50% Ca", "family": "dipole layers between amorphous silica and largely crystalline hafnia", "design": {"dopant": "C", "codopant": "Ca", "share": 50}, "added_cations_1e14_per_cm2": {"C": 3.63, "Ca": 3.63}, "method": "Learned potentials made this structure. NEP89 quenched the two films, and PET-MAD relaxed them, and then, with every mass set to 25 u, melted the middle of the stack at 5000 K, held it at 3200 K for 4.5 ps, cooled it to 1400 K in 9 ps and then to 100 K, and relaxed it. r²SCAN at 500 eV (PAW, Γ point, dipole correction) then relaxed it for up to 12 steps, towards 0.12 eV/Å. Atoms tagged 0 stayed where the potentials put them, and those tagged 2 moved as one body. The undoped stacks' and crystalline oxides' values were calculated beforehand in the DFT code, with the same PAW files. A threshold shift is the vacuum step of a blank, which is the same stack with a layer of HfO₂, less this stack's. In trials with C alone, no chain of bonds joined the silica to the hafnia in 12 of 16 cells. The shift of such a cell is that of two separate faces with the oxide between them, and not of a bonded gate stack. About half of the carbon was free CO₂.", "check_against_measurements": "This method missed its check: for six elements, differences between mean shifts were 0.32 V off, where 0.25 was allowed and predicting no change gives 0.44. That supports a large change's direction, and not its size. The other quantities are unchecked. No measured shift was compared for C. No measured shift was compared for Ca.", "limits": "There is no silicon channel, gate metal or fixed charge, and the layer was put at the interface by hand. The potentials have no explicit long-range electrostatics. PET-MAD's energies favour large dipoles more than r²SCAN's do, so it probably exaggerates differences between layers. The slab's free faces can set its gap. The melt's height is fixed by an assumed volume for each oxide, which the added thickness mostly repeats.", "note": "This is one small glass. Its step scatters from glass to glass by 0.6 to 1.2 V, depending on the layer, so only the mean of many is a prediction. A state's shares are as the DFT code divides it among the atoms, and another division would give other shares.", "zero_of_the_shifts": "The blank only adds HfO₂ to HfO₂, which should shift nothing, yet its vacuum step lies 0.26 ± 0.05 V from that of the stack with no layer, for an unknown cause. So the zero of these shifts is unsure by about that much, and those from the blank were mostly more negative than the measured ones.", "threshold_shift_of_all_cells_V": {"mean": -0.777, "standard_error": 0.092, "cells": 124, "mean_from_the_stack_with_no_layer": -0.517}, "r2SCAN": {"vacuum_step_hafnia_less_silica_eV": 0.312, "slab_gap_eV": 3.505, "highest_filled_state_shares": {"O": 0.95, "Si": 0.0, "Hf": 0.04, "C": 0.0, "Ca": 0.01}, "lowest_empty_state_shares": {"O": 0.7, "Si": 0.27, "Hf": 0.0, "C": 0.01, "Ca": 0.02}, "threshold_shift_V": -1.992, "largest_force_left_eV_per_angstrom": 2.382, "dopants": {"C": {"effective_coordination_number": 2.42, "oxygen_bond_angstrom": 1.222, "share_of_its_oxygens_on_Si": 0.1, "share_of_its_oxygens_on_Hf": 0.3}, "Ca": {"effective_coordination_number": 5.06, "oxygen_bond_angstrom": 2.344, "share_of_its_oxygens_on_Si": 0.43, "share_of_its_oxygens_on_Hf": 0.33}}, "Si_O_Si_bridges": 45, "oxygens_on_one_Si": 6, "O_O_bonds": 0}, "structure_from_the_learned_potentials": {"cell_angstrom": [10.5, 10.5, 30.0], "elements": "O O Si O O Si O Si Si O O O Si O O O O O O O O O O Si O O O O O Si Si O Si Si O O O O Si O O O O Si Si O Si Si Si O O Si Si O Si O O O Si O O O Si O Si O O Si O O O Si O O Hf O O O Hf O Hf O O O O O O Hf O O Hf O O O O O Hf O Hf O Hf O Hf O Hf Hf O Hf Hf Hf O Hf O O Hf O O Hf O Hf O Hf O O O O O O O O Hf Hf O Hf O O O O Hf O Hf O O O C O O O O C Ca C Ca O O O Ca O C O O O Ca O", "tags": "10111001000001111011110001100110010111100010001010000010110100100001101012122121121112211211112112221122221222212121212211221221111211122221121211111111111111111111", "positions_angstrom": [[8.934, 4.5, 14.468], [4.267, 9.809, 9.045], [2.032, 0.93, 12.141], [0.538, 8.606, 12.39], [0.341, 0.754, 12.249], [1.011, 0.326, 6.998], [6.202, 9.382, 7.125], [8.5, 9.105, 15.188], [4.406, 6.244, 7.467], [1.91, 1.123, 5.896], [3.037, 5.492, 7.857], [6.726, 3.792, 5.437], [10.164, 8.204, 6.885], [0.998, 6.253, 10.298], [9.331, 9.864, 13.956], [2.627, 10.083, 12.832], [8.068, 2.812, 12.049], [7.624, 4.59, 7.855], [2.392, 8.801, 10.553], [7.912, 10.223, 16.191], [1.352, 4.352, 12.085], [2.508, 0.889, 10.577], [8.337, 10.475, 8.115], [10.288, 6.881, 9.427], [7.386, 8.302, 9.164], [1.697, 3.852, 9.529], [8.834, 9.588, 11.298], [5.408, 3.419, 7.719], [9.9, 5.67, 8.421], [2.155, 8.64, 12.172], [6.751, 7.28, 13.271], [10.489, 1.35, 7.703], [3.357, 1.663, 6.423], [0.816, 4.663, 10.587], [8.288, 2.269, 6.784], [9.757, 4.153, 10.694], [5.29, 6.597, 13.407], [3.211, 4.933, 13.787], [8.036, 8.274, 10.677], [9.252, 4.658, 5.933], [2.946, 2.609, 7.704], [0.332, 9.541, 6.272], [7.277, 8.334, 14.367], [2.288, 4.052, 8.033], [7.985, 3.82, 6.465], [8.599, 2.178, 9.419], [8.359, 3.278, 10.562], [4.647, 9.438, 7.504], [2.754, 10.082, 9.6], [0.233, 6.815, 6.25], [1.908, 10.267, 8.222], [6.268, 4.406, 8.708], [8.918, 1.454, 8.022], [4.84, 5.424, 6.101], [2.893, 3.884, 12.562], [10.433, 8.205, 8.499], [2.872, 7.403, 12.868], [6.886, 4.032, 10.175], [7.622, 9.087, 7.779], [9.137, 7.103, 10.54], [4.16, 0.255, 6.651], [5.475, 5.844, 8.675], [9.965, 9.82, 12.467], [4.175, 7.852, 7.257], [10.364, 5.351, 6.889], [8.543, 8.26, 6.726], [1.026, 4.237, 7.032], [3.707, 6.516, 13.992], [3.656, 7.012, 15.477], [4.233, 2.712, 5.507], [6.899, 7.87, 11.76], [5.255, 3.833, 6.122], [0.471, 7.736, 20.874], [6.675, 0.741, 24.502], [9.761, 2.298, 20.048], [6.678, 4.24, 24.512], [1.424, 0.739, 24.503], [4.245, 2.567, 19.244], [2.719, 9.481, 24.134], [7.394, 5.82, 15.426], [1.079, 5.914, 20.154], [9.445, 2.489, 22.743], [0.102, 0.654, 20.945], [6.418, 9.548, 19.16], [8.94, 9.208, 18.973], [9.116, 7.741, 24.555], [6.723, 5.987, 22.551], [4.639, 1.523, 17.617], [8.028, 0.933, 20.336], [6.72, 9.491, 22.545], [8.195, 5.686, 20.487], [2.85, 0.502, 20.504], [5.319, 7.851, 20.938], [8.064, 3.543, 20.225], [6.724, 2.497, 22.549], [10.363, 4.425, 20.893], [4.707, 6.012, 20.172], [1.472, 5.985, 22.551], [2.722, 2.485, 24.137], [6.676, 7.742, 24.504], [7.667, 9.327, 20.666], [9.408, 1.669, 18.21], [7.971, 9.487, 24.129], [4.192, 9.483, 22.743], [0.058, 0.739, 23.029], [7.972, 2.487, 24.133], [1.25, 6.61, 18.281], [7.972, 5.988, 24.136], [2.72, 5.983, 24.138], [0.057, 7.738, 23.03], [3.865, 7.735, 24.561], [2.712, 2.649, 20.545], [3.87, 4.233, 24.563], [2.967, 8.349, 19.99], [5.306, 7.735, 23.033], [4.09, 10.207, 18.079], [4.194, 5.985, 22.75], [7.997, 0.318, 18.105], [1.423, 7.735, 24.506], [0.06, 4.238, 23.033], [6.47, 1.705, 18.268], [4.48, 9.652, 20.023], [9.116, 0.735, 24.554], [9.443, 9.489, 22.738], [4.281, 6.374, 18.357], [3.864, 0.73, 24.556], [1.474, 2.495, 22.55], [8.234, 7.567, 21.111], [5.37, 4.133, 20.982], [5.432, 0.746, 20.992], [10.121, 7.838, 17.998], [5.311, 4.237, 23.037], [1.197, 2.666, 19.446], [6.374, 2.445, 20.315], [1.736, 0.279, 15.95], [4.196, 2.488, 22.75], [1.47, 9.486, 22.547], [9.12, 4.236, 24.557], [5.306, 0.735, 23.031], [4.884, 3.493, 16.529], [1.354, 9.563, 20.291], [1.427, 4.238, 24.511], [10.265, 4.185, 16.974], [9.444, 5.988, 22.747], [9.126, 4.063, 17.103], [2.817, 4.856, 20.414], [0.985, 9.258, 18.341], [6.588, 5.765, 19.367], [9.422, 6.22, 19.063], [0.998, 1.068, 15.56], [5.875, 5.525, 17.117], [8.051, 5.38, 14.471], [2.96, 7.918, 17.492], [0.26, 1.87, 15.153], [2.397, 2.294, 12.948], [5.605, 3.275, 14.414], [6.065, 4.098, 12.442], [7.753, 5.92, 13.226], [5.067, 2.808, 15.426], [4.083, 3.862, 11.549], [4.677, 1.564, 15.524], [9.443, 8.124, 16.086], [10.014, 3.068, 13.148], [7.976, 3.964, 17.247]]}, "structure_after_r2SCAN": {"cell_angstrom": [10.5, 10.5, 30.0], "elements": "O O Si O O Si O Si Si O O O Si O O O O O O O O O O Si O O O O O Si Si O Si Si O O O O Si O O O O Si Si O Si Si Si O O Si Si O Si O O O Si O O O Si O Si O O Si O O O Si O O Hf O O O Hf O Hf O O O O O O Hf O O Hf O O O O O Hf O Hf O Hf O Hf O Hf Hf O Hf Hf Hf O Hf O O Hf O O Hf O Hf O Hf O O O O O O O O Hf Hf O Hf O O O O Hf O Hf O O O C O O O O C Ca C Ca O O O Ca O C O O O Ca O", "tags": "10111001000001111011110001100110010111100010001010000010110100100001101012122121121112211211112112221122221222212121212211221221111211122221121211111111111111111111", "positions_angstrom": [[8.963, 4.44, 14.366], [4.267, 9.809, 9.045], [1.953, 0.739, 12.175], [0.489, 8.438, 12.249], [0.272, 0.565, 12.294], [1.011, 0.326, 6.998], [6.202, 9.382, 7.125], [8.296, 8.723, 15.019], [4.406, 6.244, 7.467], [1.91, 1.123, 5.896], [3.037, 5.492, 7.857], [6.726, 3.792, 5.437], [10.164, 8.204, 6.885], [0.98, 6.216, 10.307], [9.242, 9.526, 13.904], [2.564, 9.876, 12.808], [8.057, 2.731, 12.027], [7.624, 4.59, 7.855], [2.411, 8.673, 10.485], [7.63, 9.808, 15.972], [1.279, 4.164, 12.036], [2.43, 0.762, 10.611], [8.337, 10.475, 8.115], [10.288, 6.881, 9.427], [7.386, 8.302, 9.164], [1.66, 3.84, 9.502], [8.756, 9.491, 11.289], [5.408, 3.419, 7.719], [9.9, 5.67, 8.421], [2.11, 8.457, 12.095], [6.64, 6.976, 13.042], [10.489, 1.35, 7.703], [3.357, 1.663, 6.423], [0.765, 4.619, 10.575], [8.288, 2.269, 6.784], [9.699, 4.164, 10.648], [5.192, 6.243, 13.06], [3.147, 4.7, 13.68], [7.991, 8.185, 10.656], [9.252, 4.658, 5.933], [2.946, 2.609, 7.704], [0.332, 9.541, 6.272], [7.084, 8.021, 14.152], [2.288, 4.052, 8.033], [7.985, 3.82, 6.465], [8.599, 2.178, 9.419], [8.332, 3.264, 10.567], [4.647, 9.438, 7.504], [2.738, 10.01, 9.602], [0.233, 6.815, 6.25], [1.908, 10.267, 8.222], [6.268, 4.406, 8.708], [8.918, 1.454, 8.022], [4.84, 5.424, 6.101], [2.819, 3.653, 12.476], [10.433, 8.205, 8.499], [2.785, 7.217, 12.82], [6.854, 3.996, 10.166], [7.622, 9.087, 7.779], [9.113, 7.043, 10.509], [4.16, 0.255, 6.651], [5.475, 5.844, 8.675], [9.901, 9.627, 12.451], [4.175, 7.852, 7.257], [10.364, 5.351, 6.889], [8.543, 8.26, 6.726], [1.026, 4.237, 7.032], [3.691, 6.253, 13.824], [3.84, 6.664, 15.336], [4.233, 2.712, 5.507], [6.793, 7.668, 11.585], [5.255, 3.833, 6.122], [0.063, 7.227, 20.495], [6.26, 0.194, 24.142], [9.364, 1.819, 19.758], [6.263, 3.693, 24.152], [1.009, 0.191, 24.142], [3.818, 2.046, 18.887], [2.304, 8.934, 23.773], [7.057, 5.394, 15.092], [0.634, 5.36, 19.84], [9.03, 1.941, 22.383], [-0.343, 0.085, 20.588], [6.143, 8.989, 19.045], [8.653, 8.749, 18.701], [8.702, 7.193, 24.194], [6.308, 5.44, 22.19], [4.17, 0.937, 17.302], [7.639, 0.506, 20.029], [6.305, 8.943, 22.185], [7.636, 5.187, 20.118], [2.468, -0.04, 20.173], [4.83, 7.218, 20.606], [7.644, 3.075, 19.831], [6.309, 1.95, 22.188], [9.992, 3.824, 20.559], [4.224, 5.427, 19.818], [1.057, 5.437, 22.19], [2.307, 1.937, 23.776], [6.261, 7.194, 24.143], [7.531, 8.844, 20.441], [9.01, 1.195, 17.903], [7.556, 8.94, 23.768], [3.777, 8.936, 22.383], [-0.357, 0.191, 22.668], [7.557, 1.939, 23.772], [0.857, 6.08, 17.977], [7.557, 5.44, 23.775], [2.306, 5.435, 23.778], [-0.358, 7.19, 22.669], [3.45, 7.187, 24.2], [2.313, 2.089, 20.21], [3.455, 3.686, 24.202], [2.586, 7.832, 19.633], [4.891, 7.188, 22.672], [3.835, 9.583, 17.802], [3.779, 5.438, 22.389], [7.618, -0.156, 17.881], [1.009, 7.187, 24.145], [-0.354, 3.691, 22.673], [6.02, 1.125, 17.942], [4.175, 9.073, 19.773], [8.701, 0.188, 24.194], [9.028, 8.941, 22.377], [3.731, 5.75, 18.026], [3.449, 0.182, 24.196], [1.059, 1.947, 22.189], [7.825, 7.026, 20.856], [4.97, 3.61, 20.615], [4.996, 0.268, 20.644], [9.772, 7.326, 17.751], [4.896, 3.69, 22.676], [0.805, 2.082, 19.112], [5.957, 1.923, 19.953], [1.862, 0.972, 16.699], [3.782, 1.94, 22.389], [1.055, 8.938, 22.186], [8.705, 3.688, 24.196], [4.891, 0.188, 22.67], [4.427, 2.938, 16.163], [0.994, 9.055, 19.941], [1.012, 3.69, 24.151], [9.669, 3.727, 17.042], [9.029, 5.44, 22.386], [8.534, 3.532, 16.914], [2.372, 4.292, 20.082], [0.667, 8.753, 17.96], [6.109, 5.294, 18.927], [8.992, 5.726, 18.809], [1.012, 1.421, 16.021], [5.287, 5.131, 16.675], [7.939, 5.14, 14.257], [2.59, 7.464, 17.27], [0.206, 1.855, 15.28], [2.305, 2.115, 12.953], [5.355, 2.721, 14.127], [5.932, 3.833, 12.392], [7.717, 5.683, 12.991], [4.777, 2.234, 15.123], [3.964, 3.635, 11.415], [4.495, 0.966, 15.202], [9.148, 7.618, 15.833], [9.98, 2.891, 13.16], [7.39, 3.368, 16.777]]}, "run_times": ["melt and quench of 2 cells with the learned potential PET-MAD, 64 runs (164 atoms): 2,156 to 4,932 s each on 4 vCPUs (AMD EPYC, Intel Xeon).", "r²SCAN relaxation, 125 runs (164 atoms): 141 to 1,114 s each on 16 vCPUs (AMD EPYC, Intel Xeon).", "HSE06 single point, 4 runs (164 atoms): 451 to 696 s each on 16 vCPUs (AMD EPYC)."]}